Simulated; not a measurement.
{"property": "binding of a point defect to a dislocation", "host": "Si", "host_structure": "diamond-cubic", "dislocation": "perfect screw dislocation", "burgers_vector": "1/2⟨110⟩, 3.85 Å long", "line": "⟨110⟩", "form": "glide set, reconstructed with a double period, which in r²SCAN lies 0.08 eV/Å above the lowest form found", "defect": "interstitial As", "series": ["Interstitials at the perfect screw dislocation (glide set) in Si, by defect", "Interstitial As at the dislocations of Si, by dislocation", "Interstitial As at the perfect screw dislocation (glide set) in diamond-cubic elements, by host"], "definition": "The defect's energy in the perfect crystal less that at its best place found at the core, each over the same cell without it, so that a positive value means attraction. The defect is defined by the atoms added and removed, and may take any shape. The main value has the Fermi level at the middle of each method's own gap, and on each side the charge that HSE06 makes stable there, among those found. The cores' own bands keep their filling.", "cell": "A periodic cell of 576 atoms, 15.4 Å long along the line, has two straight dislocations of opposite sign. Each lies 19 Å from the nearest other, and the cell was strained to cancel its mean stress, except along the line. They were begun undissociated, and the cell is too small for widely split partials. One dislocation takes the defect.", "method": "Plane-wave PAW DFT in our DFT code, at 0 K, with no vibrations or spin–orbit coupling. Every run has a cutoff of 330 eV (the middle of its fade, and below the program's default for many elements) and Gaussian smearing of 0.01 eV. r²SCAN relaxed the structures, at its own lattice. The values in HSE06 and a dielectric-dependent r²SCAN hybrid (8.5% exact exchange, which is 1/ε∞ in r²SCAN) are single points on those. Each supercell's energy follows our DFT code's search for lower electronic states, magnetic ones included. The reference is a perfect supercell of 576 atoms with the same length along the line. Forces are under 0.02 eV/Å, at the k-point (¼, ¼, ¼). Charged cells have Kumagai and Oba's correction, with r²SCAN's static permittivity (a mean of 11.7), and the two cells are aligned by the potential at the atoms farthest from the cores. A charge counts only where our own test finds its carriers bound to the defect, and not spread through the cell or along a core. A carrier that only a hybrid's own relaxation would trap is missed.", "search": "At the core the learned potential PET-MAD made 96 relaxations, from unlike hollows and other places and from random leaps. At each charge of the main search another learned potential relaxed 76 starts. In 80 more in all, the interstitial had changed places with a near atom. DFT relaxed 9 structures: the lowest of those, and at other charges its own lowest. The perfect crystal was searched likewise, with 28 in DFT.", "known_errors": "This kind of calculation missed its small check against measurements. In Si, r²SCAN binds neutral O 44% and neutral B 90% more strongly than measured, and neutral Au 53% more weakly, though measurements average over sites. A weaker check of sites, mostly against images of nitride alloys, passed with 9 of 10: in eight cases in GaN, AlN and diamond (four from one experiment) r²SCAN puts the solute on the observed side of the core, as its size alone would, and in GaN it picks the dislocation that gathers more Al, but not the one that gathers more Mg. Binding energies in other hosts, and the charge levels, are unchecked. In 15 repeats, a cell with 1.8 times the atoms changed r²SCAN's binding by 0.025 eV (3%) on average, and by up to 0.08 eV (20%) for a charged dopant in GaAs. In 5, a longer line changed it by 0.016 eV (1%) on average. In 29 random cases, two searches from different seeds, one twice as wide and neither with exchanges of atoms, gave main values within 0.05 eV in 25. For a vacancy and an interstitial in SiC they differed by 0.6 and 0.7 eV (19 and 66%). In 6 cases the energy at some charge differed by over 0.1 eV, so the other charges and the levels are less sure. On 67 bindings in 14 semiconductors, r²SCAN in VASP differed by 0.024 eV (2%) on average, and at most by 0.18 eV (43%), for Cu in InP. That leaves out five in which VASP ended in another spin state, and those in which it gave no value. In 58 tests of r²SCAN, PBEsol and RPBE on small cells, these settings gave forces within 0.5% of those at 600 eV with the default cores.", "charge": {"at_the_core": -1, "in_the_perfect_crystal": 0}, "binding_energy_eV": {"r²SCAN": 3.45, "HSE06": 3.37, "dielectric-dependent r²SCAN hybrid": 3.49}, "agreement": "All find attraction. They span 0.12 eV, or 3% of their mean size.", "by_charge": {"+3": {"r²SCAN at the core": "not calculated", "r²SCAN in the perfect crystal": "4 Si at 2.42–2.43 Å, 0.0 μB"}, "+2": {"r²SCAN at the core": "not calculated", "r²SCAN in the perfect crystal": "4 Si at 2.42 Å, 1.0 μB"}, "+1": {"r²SCAN at the core": "3 Si at 2.33–2.50 Å, 0.0 μB, but not stable while the clean core is neutral, so the core itself may hold these carriers", "r²SCAN in the perfect crystal": "3 Si at 2.22–2.35 Å, 0.0 μB"}, "0": {"r²SCAN at the core": "leaves holes in a band", "r²SCAN in the perfect crystal": "4 Si at 2.27–2.81 Å, 1.0 μB"}, "−1": {"r²SCAN at the core": "2 Si at 2.33 Å, 0.0 μB", "r²SCAN in the perfect crystal": "4 Si at 2.26–2.62 Å, 0.0 μB", "binding_eV": {"r²SCAN": 3.58, "HSE06": 3.6}}}, "charge_levels": {"about": "Transitions between the charges that count, in eV above the perfect crystal's valence edge, so with no shallow, hydrogen-like ones. HSE06 has only the charges that r²SCAN makes stable, or nearly so, in or near its gap, at the core or in the crystal. The core's are given only within the window in which the clean core stays neutral, as judged by the clean array's bands and by opening a bond to trap two carriers.", "r²SCAN": {"crystal's_gap": 0.77, "in_the_perfect_crystal": {"+3/0": 0.16, "0/−1": 0.51}, "window": [0.21, 0.57], "at_the_core": "none found", "binding_eV_with_the_Fermi_level_at_the_window's_ends": [3.28, 3.58]}, "HSE06": {"crystal's_gap": 1.15, "in_the_perfect_crystal": {"+3/+1": 0.35, "+1/0": 0.4, "0/−1": 0.81}, "window": [0.22, 0.95], "at_the_core": "none found", "binding_eV_with_the_Fermi_level_at_the_window's_ends": [2.62, 3.6]}}, "by_place": {"about": "r²SCAN's binding at each unlike place that it relaxed, with the charge −1 there and in the perfect crystal. It leaves out 1 where the defect didn't hold that charge or the other dislocation changed, which may be lower.", "columns": ["x from the core's middle (Å)", "y", "the clean site's volume (% over the crystal's)", "nearest atoms", "binding (eV)"], "rows": [[-0.3, 0.2, 4.7, "2 Si at 2.33 Å", 3.58], [1.2, 2.3, 1.6, "3 Si at 2.27–2.59 Å", 2.68], [0.8, -0.6, 3.2, "4 Si at 2.32–2.41 Å", 2.67]]}, "structures_in_r²SCAN": {"about": "Of the main states. Atoms are given in Å from the guest, with z along the line, and at the core y normal to {111}. The crystal's nearest neighbours are 2.36 Å apart. An interstitial's clean site is the six nearest atoms of the clean cell. A Löwdin charge depends on its basis, and suits only a comparison of the two places.", "clean_core": {"period_ang": 7.7, "in_7.70_ang_of_line": {"rings_of_3_4_5_or_7_atoms": {"5": 4, "7": 8}, "atoms_without_their_four_usual_neighbours": {}}, "shortest_and_longest_bonds_ang": {"Si–Si": [2.29, 2.52]}, "least_and_greatest_bond_angle_deg": [92, 126]}, "at_the_core": {"ang_from_the_core's_middle": 0.4, "clean_site's_Voronoi_volume_percent_over_the_crystal's": 4.7, "electron's_potential_energy_at_the_clean_site_over_the_far_atoms'_eV": -0.14, "nearest_atoms": "2 Si at 2.33 Å", "host_atoms_that_moved_over_0.3_bonds": 0, "Lowdin_charge_e": -0.25, "moment_added_to_the_cell_muB": 0.0, "charge_correction_eV": 0.07, "atoms": ["As 0.00 0.00 0.00", "Si 1.17 -0.76 -1.86", "Si 1.12 -0.84 1.86", "Si -2.35 -0.52 -1.66", "Si -0.32 2.40 1.65", "Si -0.49 0.30 3.00", "Si -0.45 0.36 -3.00", "Si -2.55 -0.58 2.35", "Si -0.35 2.61 -2.36", "Si -3.53 0.22 0.26", "Si -1.42 3.26 -0.27", "Si 3.26 0.16 -1.60", "Si 0.99 -3.12 1.59", "Si -2.37 -2.85 -1.03", "Si 1.85 3.23 1.03", "Si 3.20 0.13 2.27", "Si 0.99 -3.05 -2.28", "Si 3.02 2.46 -1.02", "Si -1.26 -3.70 1.01"]}, "in_the_perfect_crystal": {"nearest_atoms": "4 Si at 2.27–2.81 Å", "host_atoms_that_moved_over_0.3_bonds": 1, "Lowdin_charge_e": -0.05, "moment_added_to_the_cell_muB": 1.0, "guest's_Hirshfeld_moment_muB": 0.35, "relaxation_volume_from_the_cell's_pressure_ang3": 19.8, "atoms": ["As 0.00 0.00 0.00", "Si -2.00 -0.03 1.07", "Si 1.68 1.19 0.96", "Si 2.49 0.24 -1.06", "Si -1.30 -2.30 0.98", "Si -2.46 0.97 -1.02", "Si -0.03 -2.91 -0.94", "Si -1.13 0.20 -2.85", "Si 2.23 -2.13 -0.97", "Si 1.13 0.98 -2.87", "Si 2.31 0.20 2.95", "Si 1.16 3.44 0.97", "Si -1.14 -2.15 -2.88", "Si -2.37 1.04 3.05", "Si -0.05 -2.92 2.89", "Si -2.26 3.32 -0.94", "Si 2.19 -2.15 2.86", "Si -0.02 4.10 -0.97"]}}, "run_times": ["r²SCAN relaxation of the host alone in the dipole's cell, with a search for lower electronic states, in our DFT code (576 atoms): 301 s on 32 vCPUs (AMD EPYC).", "a search of a defect's sites and shapes, with the learned potential PET-MAD, 2 runs (576 atoms): 301 to 567 s each on 16 vCPUs (AMD EPYC, Intel Xeon).", "r²SCAN relaxation of the defect in the dipole's cell, with a search for lower electronic states, in our DFT code, 9 runs (577 atoms): 30 to 107 s each on one H100.", "relaxations with a learned potential, and not DFT, 17 runs (577 atoms): 6 to 28 s each on one shared H100.", "r²SCAN relaxation of the host after the guest has left, in the dipole's cell, with a search for lower electronic states, in our DFT code, 2 runs (576 atoms): 30 to 32 s each on one H100.", "HSE06 single point of the defect in the dipole's cell, with a search for lower electronic states, in our DFT code, 2 runs (577 atoms): 52 to 53 s each on one H100.", "HSE06 single point of the host alone in the dipole's cell, with a search for lower electronic states, in our DFT code (576 atoms): 44 s on one H200.", "r²SCAN relaxation of carriers that the clean core traps, in the dipole's cell, with a search for lower electronic states, in our DFT code, 2 runs (576 atoms): 362 to 719 s each on 32 vCPUs (AMD EPYC).", "dielectric-dependent r²SCAN hybrid single point of the defect in the dipole's cell, with a search for lower electronic states, in our DFT code (577 atoms): 68 s on one H100.", "dielectric-dependent r²SCAN hybrid single point of the host alone in the dipole's cell, with a search for lower electronic states, in our DFT code (576 atoms): 59 s on one H200.", "r²SCAN relaxation of the host alone in the perfect supercell, with a search for lower electronic states, in our DFT code (576 atoms): 321 s on 32 vCPUs (AMD EPYC).", "r²SCAN relaxation of the defect in the perfect supercell, with a search for lower electronic states, in our DFT code, 28 runs (577 atoms): 28 to 72 s each on one H100.", "HSE06 single point of the defect in the perfect supercell, with a search for lower electronic states, in our DFT code, 5 runs (577 atoms): 53 to 56 s each on one H100.", "HSE06 single point of the host alone in the perfect supercell, with a search for lower electronic states, in our DFT code (576 atoms): 47 s on one H100.", "dielectric-dependent r²SCAN hybrid single point of the defect in the perfect supercell, with a search for lower electronic states, in our DFT code (577 atoms): 75 s on one H100.", "dielectric-dependent r²SCAN hybrid single point of the host alone in the perfect supercell, with a search for lower electronic states, in our DFT code (576 atoms): 56 s on one H200."]}